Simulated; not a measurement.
{"formula": "LaScSe3", "space_group": "Pnma", "property": "Bader charges", "method": {"name": "r²SCAN+rVV10, with Bader's analysis of the density", "program": "our DFT code", "known_error": "In our tests on over 100 crystals, our DFT code's and VASP's mean charges of an element differed by 0.01 e in the median, and by about 0.3 e at most, in perchlorates, where our DFT code's match a calculation with all the electrons."}, "notes": ["A Bader charge is not an oxidation state: in a salt it's usually smaller, and in an alloy it also counts how the atoms share the space.", "Our own script averages the atoms' charges, and gives any maximum of the density on a bond between two like atoms of a non-metal or metalloid to those atoms."], "caution": "The crystal's structure or ground state is in some doubt; see the notes after the results.", "values": {"mean_charges_e": {"La": 1.86, "Sc": 1.79, "Se": -1.22}, "mean_basin_volumes_Å3": {"La": 21.5, "Sc": 10.6, "Se": 29.9}}, "structure": {"cell": {"a": 8.43, "b": 4.096, "c": 14.088}, "sites": [["La", "4c", 0.0862, 0.25, 0.1735], ["Sc", "4c", 0.3401, 0.25, 0.9469], ["Se", "4c", 0.19, 0.25, 0.784], ["Se", "4c", 0.3433, 0.25, 0.514], ["Se", "4c", 0.4784, 0.25, 0.1152]], "relaxed_in": "r²SCAN+rVV10", "starting_structure": "a calculated one from the Alexandria database"}, "ground_state": {"method": "r²SCAN+rVV10", "program": "our DFT code", "energy_above_hull_meV_per_atom": 21, "magnetic_order": "none"}, "notes_on_the_results": {"notes": ["The remaining notes are on the crystal's structure and ground state.", "The crystal lies 21 meV per atom above another structure of this formula, one from our own calculations in space group Pnma too but with its atoms arranged differently.", "In r²SCAN+rVV10, a gap as narrow as this crystal's is often half the real one, or less."]}, "run_times": {"this_property": ["Our DFT code, r²SCAN+rVV10 single point with Bader charges (20 atoms, 84 k-points): 23 s on 16 vCPUs (AMD EPYC)."]}}